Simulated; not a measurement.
{"material": "amorphous SiO₂/largely crystalline HfO₂ with an oxide layer of Lu, at 3.6×10¹⁴ cations/cm²", "family": "thinner and thicker dipole layers between amorphous silica and largely crystalline hafnia", "design": {"dopant": "Lu", "codopant": null, "share": 50, "cations": 4}, "added_cations_1e14_per_cm2": {"Lu": 3.63}, "method": "Learned potentials made this structure. NEP89 quenched the two films, and PET-MAD relaxed them, and then, with every mass set to 25 u, melted the middle of the stack at 5000 K, held it at 3200 K for 4.5 ps, cooled it to 1400 K in 9 ps and then to 100 K, and relaxed it. r²SCAN at 500 eV (PAW, Γ point, dipole correction) then relaxed it for up to 12 steps, towards 0.12 eV/Å. Atoms tagged 0 stayed where the potentials put them, and those tagged 2 moved as one body. The undoped stacks' and crystalline oxides' values were calculated beforehand in the DFT code, with the same PAW files. A threshold shift is the vacuum step of a blank, which is the same stack with a layer of HfO₂, less this stack's. The blank's layer has as many cations as this one. What HSE06 adds to the blank is taken from a blank with eight. No cell was tested for whether bonds still join the silica to the hafnia.", "check_against_measurements": "At this dose the method failed its check. With La, Al and Y, mean shifts from the blank were 0.165 V off, where predicting no shift gives 0.166, though the three came out in the measured order. From the stack with no layer, which wasn't the check's zero, they were 0.05 V off. The measured values were interpolated or scaled from other doses, and the other elements and quantities are unchecked at this one. No measured shift was compared for Lu.", "limits": "There is no silicon channel, gate metal or fixed charge, and the layer was put at the interface by hand. The potentials have no explicit long-range electrostatics. PET-MAD's energies favour large dipoles more than r²SCAN's do, so it probably exaggerates differences between layers. The slab's free faces can set its gap. The melt's height is fixed by an assumed volume for each oxide, which the added thickness mostly repeats.", "note": "This is one small glass. Its step scatters from glass to glass by 0.6 to 1.2 V, depending on the layer, so only the mean of many is a prediction. A state's shares are as the DFT code divides it among the atoms, and another division would give other shares.", "zero_of_the_shifts": "The blank only adds HfO₂ to HfO₂, which should shift nothing, yet its vacuum step lies 0.21 ± 0.05 V from that of the stack with no layer, for an unknown cause. So the zero of these shifts is unsure by about that much, and those from the blank were mostly more negative than the measured ones. This layer's mean shift is negative from the blank and positive from the stack with no layer, so the calculation doesn't show which way it moves a threshold.", "threshold_shift_of_all_cells_V": {"mean": -0.047, "standard_error": 0.087, "cells": 128, "mean_from_the_stack_with_no_layer": 0.166}, "r2SCAN": {"vacuum_step_hafnia_less_silica_eV": -2.164, "slab_gap_eV": 3.827, "highest_filled_state_shares": {"O": 0.91, "Si": 0.03, "Hf": 0.0, "Lu": 0.06}, "lowest_empty_state_shares": {"O": 0.39, "Si": 0.0, "Hf": 0.61, "Lu": 0.0}, "threshold_shift_V": 0.312, "largest_force_left_eV_per_angstrom": 0.085, "dopants": {"Lu": {"effective_coordination_number": 5.08, "oxygen_bond_angstrom": 2.205, "share_of_its_oxygens_on_Si": 0.72, "share_of_its_oxygens_on_Hf": 0.5}}, "Si_O_Si_bridges": 41, "oxygens_on_one_Si": 14, "O_O_bonds": 0}, "structure_from_the_learned_potentials": {"cell_angstrom": [10.5, 10.5, 28.0], "elements": "O O O O Si O Si O O O O O Si O O Si Si Si O Si Si O O O Si O Si O O Si O O O Si O O O O O Si Si O O Si O O O O O Si Si O O O O O O Si Si O Si O O O Si Si O O Si O O Si O O Hf Hf O O O O O O O O O Hf Hf O Hf O Hf Hf Hf Hf O O Hf O Hf O O O O O O O O Hf Hf O Hf Hf Hf O O O Hf O O O O O O Hf O Hf O O O O O O Hf Hf O O O Hf O O O O Hf Hf O O Lu O O O Lu O Lu Lu", "tags": "1011000011011110101110010000111011011111000100010111010000001110010100101121121211222112121112222122121112122222112222212112111112122121111222121111111111", "positions_angstrom": [[3.454, 7.826, 10.638], [8.443, 6.073, 7.896], [6.696, 5.603, 12.402], [5.116, 2.344, 13.203], [9.724, 2.888, 8.377], [2.887, 0.908, 8.082], [4.263, 3.494, 7.049], [10.034, 6.24, 5.886], [0.421, 8.953, 10.444], [6.46, 8.878, 12.289], [4.219, 4.968, 6.383], [9.822, 6.506, 10.284], [5.441, 2.088, 11.636], [5.167, 5.888, 10.242], [4.331, 1.454, 10.577], [7.697, 0.242, 5.907], [1.486, 0.125, 12.747], [8.454, 5.959, 6.263], [8.719, 9.838, 11.689], [3.284, 1.93, 9.392], [6.324, 5.021, 10.95], [3.634, 6.554, 8.244], [2.22, 6.694, 6.08], [0.201, 3.628, 11.716], [1.938, 1.7, 6.995], [7.77, 4.581, 5.672], [6.352, 8.117, 6.166], [4.83, 7.526, 6.022], [7.648, 4.99, 10.036], [7.132, 10.045, 11.381], [9.702, 1.989, 9.767], [3.028, 2.708, 6.293], [8.901, 8.803, 8.992], [8.973, 5.569, 9.332], [8.655, 2.882, 7.19], [0.548, 1.032, 11.816], [6.442, 8.071, 14.676], [5.875, 3.473, 10.989], [2.736, 9.792, 12.227], [0.441, 2.34, 10.829], [7.491, 9.409, 8.55], [9.236, 10.458, 5.463], [0.541, 7.594, 7.981], [3.01, 8.14, 12.156], [6.641, 9.567, 5.434], [3.904, 3.24, 8.642], [10.012, 4.357, 9.012], [6.692, 9.821, 9.867], [6.643, 8.289, 7.749], [3.662, 6.368, 9.862], [9.678, 4.303, 15.195], [4.227, 7.893, 13.209], [7.672, 0.173, 7.541], [9.546, 7.437, 12.625], [0.144, 10.117, 7.748], [0.609, 8.67, 5.579], [5.844, 3.1, 6.878], [0.024, 8.908, 8.829], [0.727, 7.261, 6.38], [7.322, 1.73, 5.355], [9.959, 8.78, 11.796], [1.922, 2.307, 10.154], [1.768, 7.254, 12.706], [1.306, 0.767, 5.823], [0.179, 10.134, 6.118], [5.464, 8.826, 13.587], [0.671, 2.4, 7.796], [2.493, 5.436, 10.404], [3.73, 6.478, 6.647], [7.495, 7.1, 5.62], [6.709, 1.036, 11.769], [7.357, 3.101, 6.261], [4.833, 5.238, 19.014], [8.404, 5.452, 15.292], [7.326, 7.13, 22.217], [2.101, 1.65, 15.987], [9.16, 8.902, 15.116], [8.474, 1.881, 22.645], [4.893, 1.878, 18.933], [8.8, 3.632, 20.832], [2.422, 0.41, 17.479], [10.347, 1.876, 18.889], [3.223, 5.377, 22.643], [0.826, 3.628, 20.639], [0.787, 8.88, 22.598], [0.673, 0.005, 18.458], [8.483, 1.915, 17.005], [8.475, 8.879, 22.645], [6.033, 3.556, 18.468], [6.074, 3.633, 20.633], [3.55, 9.008, 16.961], [5.615, 1.534, 14.946], [1.051, 7.118, 18.564], [7.326, 3.631, 22.219], [3.229, 8.884, 22.642], [6.033, 8.882, 22.586], [4.665, 8.883, 21.112], [9.597, 4.038, 16.929], [9.917, 8.881, 21.123], [3.228, 1.881, 22.641], [7.494, 7.669, 17.381], [3.545, 3.631, 20.824], [4.527, 7.301, 16.997], [0.323, 9.477, 13.09], [10.184, 8.862, 18.978], [3.55, 7.131, 20.832], [5.106, 10.268, 14.121], [4.665, 1.883, 21.112], [7.329, 0.129, 22.218], [0.784, 1.882, 22.6], [9.917, 1.882, 21.124], [2.079, 3.629, 22.222], [6.102, 0.297, 18.574], [0.277, 5.214, 14.464], [8.798, 7.134, 20.827], [6.029, 5.382, 22.589], [2.079, 7.131, 22.223], [6.076, 7.129, 20.631], [0.828, 7.134, 20.638], [7.143, 5.255, 18.16], [3.549, 0.134, 20.825], [1.609, 3.255, 16.874], [5.157, 8.954, 18.986], [2.083, 0.13, 22.224], [2.255, 8.676, 18.47], [5.772, 6.942, 18.439], [7.692, 0.713, 15.232], [2.251, 8.621, 15.565], [10.358, 0.742, 16.524], [0.781, 5.385, 22.59], [1.966, 5.386, 18.587], [8.471, 5.384, 22.642], [4.662, 5.38, 21.114], [0.691, 3.898, 18.464], [6.033, 1.884, 22.586], [0.029, 6.97, 16.806], [9.911, 5.536, 18.979], [8.763, 6.045, 17.304], [7.542, 2.23, 18.767], [8.802, 0.131, 20.833], [0.827, 0.13, 20.643], [6.076, 0.13, 20.632], [7.466, 9.266, 16.078], [9.913, 5.384, 21.118], [3.948, 2.045, 15.734], [5.434, 10.21, 16.714], [7.792, 6.731, 13.611], [6.581, 2.72, 16.513], [7.916, 10.491, 17.697], [1.504, 0.921, 14.157], [9.709, 0.514, 14.47], [9.365, 2.754, 14.843], [0.646, 7.54, 14.698], [0.783, 5.608, 11.509]]}, "structure_after_r2SCAN": {"cell_angstrom": [10.5, 10.5, 28.0], "elements": "O O O O Si O Si O O O O O Si O O Si Si Si O Si Si O O O Si O Si O O Si O O O Si O O O O O Si Si O O Si O O O O O Si Si O O O O O O Si Si O Si O O O Si Si O O Si O O Si O O Hf Hf O O O O O O O O O Hf Hf O Hf O Hf Hf Hf Hf O O Hf O Hf O O O O O O O O Hf Hf O Hf Hf Hf O O O Hf O O O O O O Hf O Hf O O O O O O Hf Hf O O O Hf O O O O Hf Hf O O Lu O O O Lu O Lu Lu", "tags": "1011000011011110101110010000111011011111000100010111010000001110010100101121121211222112121112222122121112122222112222212112111112122121111222121111111111", "positions_angstrom": [[3.4, 7.836, 10.582], [8.443, 6.073, 7.896], [6.646, 5.509, 12.33], [4.954, 2.412, 13.09], [9.724, 2.888, 8.377], [2.887, 0.908, 8.082], [4.263, 3.494, 7.049], [10.034, 6.24, 5.886], [0.412, 8.963, 10.438], [6.461, 8.825, 12.284], [4.219, 4.968, 6.383], [9.735, 6.477, 10.321], [5.372, 2.058, 11.575], [5.061, 5.805, 10.255], [4.289, 1.392, 10.532], [7.697, 0.242, 5.907], [1.429, 0.155, 12.708], [8.454, 5.959, 6.263], [8.68, 9.9, 11.681], [3.26, 1.93, 9.373], [6.268, 4.944, 10.874], [3.634, 6.554, 8.244], [2.22, 6.694, 6.08], [0.169, 3.58, 11.727], [1.938, 1.7, 6.995], [7.77, 4.581, 5.672], [6.352, 8.117, 6.166], [4.83, 7.526, 6.022], [7.579, 4.959, 9.948], [7.088, 10.038, 11.374], [9.67, 1.983, 9.748], [3.028, 2.708, 6.293], [8.898, 8.809, 9.013], [8.939, 5.542, 9.325], [8.655, 2.882, 7.19], [0.483, 0.989, 11.726], [6.264, 8.125, 14.657], [5.894, 3.379, 10.874], [2.668, 9.814, 12.175], [0.417, 2.33, 10.795], [7.491, 9.409, 8.55], [9.236, 10.458, 5.463], [0.541, 7.594, 7.981], [2.927, 8.166, 12.082], [6.641, 9.567, 5.434], [3.904, 3.24, 8.642], [10.012, 4.357, 9.012], [6.668, 9.812, 9.86], [6.643, 8.289, 7.749], [3.586, 6.349, 9.852], [9.467, 4.434, 14.98], [4.152, 7.903, 13.119], [7.672, 0.173, 7.541], [9.482, 7.512, 12.592], [0.144, 10.117, 7.748], [0.609, 8.67, 5.579], [5.844, 3.1, 6.878], [0.024, 8.908, 8.829], [0.727, 7.261, 6.38], [7.322, 1.73, 5.355], [9.92, 8.836, 11.758], [1.905, 2.323, 10.144], [1.684, 7.31, 12.657], [1.306, 0.767, 5.823], [0.179, 10.134, 6.118], [5.349, 8.866, 13.52], [0.671, 2.4, 7.796], [2.378, 5.471, 10.405], [3.73, 6.478, 6.647], [7.495, 7.1, 5.62], [6.614, 0.994, 11.81], [7.357, 3.101, 6.261], [4.511, 5.447, 18.781], [8.205, 5.59, 15.06], [6.933, 7.348, 21.976], [1.91, 1.874, 15.844], [8.949, 9.073, 14.959], [8.081, 2.098, 22.404], [4.535, 2.09, 18.697], [8.407, 3.849, 20.591], [2.182, 0.63, 17.332], [9.953, 2.084, 18.641], [2.831, 5.594, 22.401], [0.433, 3.845, 20.398], [0.394, 9.097, 22.356], [0.387, 0.192, 18.222], [8.269, 2.072, 16.88], [8.082, 9.096, 22.404], [5.697, 3.743, 18.222], [5.682, 3.85, 20.391], [3.303, 9.218, 16.813], [5.419, 1.622, 14.841], [0.709, 7.341, 18.344], [6.934, 3.848, 21.977], [2.837, 9.101, 22.4], [5.641, 9.099, 22.345], [4.273, 9.1, 20.87], [9.34, 4.199, 16.714], [9.525, 9.098, 20.882], [2.836, 2.098, 22.4], [7.254, 7.86, 17.261], [3.152, 3.848, 20.583], [4.254, 7.497, 16.781], [0.261, 9.521, 13.066], [9.852, 9.072, 18.735], [3.157, 7.349, 20.591], [4.986, 10.335, 13.947], [4.272, 2.1, 20.87], [6.936, 0.347, 21.977], [0.392, 2.1, 22.358], [9.524, 2.099, 20.883], [1.686, 3.847, 21.981], [5.811, 0.546, 18.357], [0.1, 5.318, 14.258], [8.406, 7.351, 20.586], [5.636, 5.599, 22.348], [1.686, 7.348, 21.981], [5.683, 7.347, 20.389], [0.435, 7.351, 20.397], [6.8, 5.423, 17.854], [3.156, 0.351, 20.584], [1.35, 3.479, 16.689], [4.798, 9.178, 18.739], [1.691, 0.348, 21.982], [1.922, 8.888, 18.268], [5.484, 7.133, 18.212], [7.501, 0.865, 15.083], [2.02, 8.804, 15.42], [10.124, 0.898, 16.356], [0.389, 5.602, 22.349], [1.62, 5.615, 18.418], [8.079, 5.601, 22.4], [4.27, 5.598, 20.872], [0.383, 4.11, 18.243], [5.64, 2.101, 22.344], [-0.268, 7.124, 16.584], [9.546, 5.732, 18.744], [8.449, 6.202, 17.055], [7.18, 2.394, 18.604], [8.409, 0.348, 20.591], [0.435, 0.347, 20.401], [5.684, 0.347, 20.391], [7.29, 9.43, 15.93], [9.52, 5.601, 20.876], [3.75, 2.237, 15.59], [5.18, 10.44, 16.5], [7.603, 6.882, 13.396], [6.368, 2.865, 16.333], [7.652, 10.675, 17.554], [1.393, 1.03, 14.062], [9.514, 0.677, 14.266], [9.177, 2.882, 14.642], [0.441, 7.667, 14.548], [0.686, 5.592, 11.587]]}, "run_times": ["melt and quench of 2 cells with the learned potential PET-MAD, 64 runs (154 atoms): 1,735 to 4,875 s each on 4 vCPUs (AMD EPYC, Intel Xeon).", "r²SCAN relaxation, 128 runs (154 atoms): 93 to 988 s each on 16 vCPUs (AMD EPYC, Intel Xeon).", "HSE06 single point, 4 runs (154 atoms): 385 to 633 s each on 16 vCPUs (AMD EPYC, Intel Xeon)."]}